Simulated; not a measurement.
{"formula": "As2Te3O11", "space_group": "P-1", "property": "electronic permittivity and Born charges", "method": {"name": "HSE06 perturbation theory, with the ions held, on the structure from r²SCAN+rVV10", "program": "dft", "known_error": "In our tests of HSE06 on 19 crystals without moments, the electronic permittivity was typically 2% from the measured one, and at worst 35% too low."}, "notes": ["Those differ slightly, which adds to the error of any difference between the runs, and can by itself fail a check.", "The indices and the reflectance, at normal incidence, hold well below the gap and above the vibrations, and the polarisability is by Clausius and Mossotti's relation. A single permittivity is a mean over directions, and the single index and the reflectance follow from the mean electronic permittivity. The principal indices are listed lowest first, and the birefringence is their spread.", "Tensors have x along a and y in the plane of a and b, and a Born tensor is that of the atom at its site's listed position, with a row for each direction of the field. An element's sites are numbered in the structure's order.", "The structure's stability wasn't tested in HSE06.", "The values leave out spin–orbit coupling.", "The remaining notes are on the crystal's structure and ground state.", "The gap in r²SCAN+rVV10 is typically 20 to 30% too narrow, by our tests."], "caution": "Some of these results are doubtful; see the notes after them.", "values": {"electronic_permittivity": 3.79, "refractive_index": 1.95, "principal_refractive_indices": [1.741, 2.017, 2.067], "birefringence": 0.327, "reflectance_below_the_gap": 0.103, "electronic_polarisability_Å3_per_formula_unit": 26.7, "electronic_permittivity_tensor": [[4.23, -0.03, -0.1], [-0.03, 3.66, 0.54], [-0.1, 0.54, 3.49]], "born_charges_e": [{"site": "As1", "mean": 3.97, "tensor": [[4.52, -0.26, 0.87], [-0.62, 3.34, 0.93], [-0.48, 0.33, 4.06]]}, {"site": "As2", "mean": 3.99, "tensor": [[4.56, 0.79, -0.46], [-0.59, 4.15, 0.43], [-0.57, 0.9, 3.28]]}, {"site": "Te1", "mean": 5.01, "tensor": [[6.37, -0.58, 0.03], [0.6, 4.1, 1.97], [0.4, 1.16, 4.55]]}, {"site": "Te2", "mean": 4.44, "tensor": [[5.07, -0.3, -0.45], [-0.85, 4.37, 1.04], [-1.08, 1.14, 3.87]]}, {"site": "Te3", "mean": 5.06, "tensor": [[6.5, 0.11, -0.74], [0.7, 5.03, 1.09], [0.27, 1.91, 3.65]]}, {"site": "O1", "mean": -1.97, "tensor": [[-3.65, -0.59, 0.71], [0.06, -1.07, -0.12], [0.56, 0.04, -1.19]]}, {"site": "O2", "mean": -1.99, "tensor": [[-2.58, 1.35, 0.2], [1.08, -2.21, -0.12], [0.91, -0.56, -1.19]]}, {"site": "O3", "mean": -2.18, "tensor": [[-4.06, -0.87, 0.9], [-0.36, -1.39, 0.13], [0.25, 0.07, -1.1]]}, {"site": "O4", "mean": -2.16, "tensor": [[-1.24, 0.11, -0.05], [0.08, -3.75, -1.03], [-0.06, -1.59, -1.48]]}, {"site": "O5", "mean": -1.79, "tensor": [[-1.26, -0.15, -0.51], [-0.34, -1.52, -0.75], [-0.45, -0.12, -2.59]]}, {"site": "O6", "mean": -2.18, "tensor": [[-1.25, -0.59, -0.51], [-0.81, -2.86, -1.13], [-0.7, -1.2, -2.44]]}, {"site": "O7", "mean": -2.22, "tensor": [[-1.2, -0.11, 0.15], [-0.05, -2.18, -1.89], [0.18, -1.08, -3.28]]}, {"site": "O8", "mean": -1.77, "tensor": [[-1.34, -0.61, -0.06], [-0.53, -2.81, 0.09], [-0.28, -0.59, -1.15]]}, {"site": "O9", "mean": -2.2, "tensor": [[-4.16, 0.76, -0.88], [0.18, -0.93, 0.05], [-0.19, 0.08, -1.5]]}, {"site": "O10", "mean": -1.96, "tensor": [[-2.55, 0.32, 1.41], [0.89, -1.18, -0.82], [1.06, -0.43, -2.16]]}, {"site": "O11", "mean": -2.05, "tensor": [[-3.73, 0.61, -0.62], [0.56, -1.09, 0.12], [0.2, -0.05, -1.32]]}]}, "structure": {"cell": {"a": 6.539, "b": 7.63, "c": 10.301, "alpha": 68.09, "beta": 82.15, "gamma": 77}, "sites": [["As", "2i", 0.1869, 0.096, 0.1122], ["As", "2i", 0.3082, 0.3871, 0.3912], ["Te", "2i", 0.1843, 0.7559, 0.5182], ["Te", "2i", 0.2721, 0.6022, 0.8474], ["Te", "2i", 0.2888, 0.0445, 0.7941], ["O", "2i", 0.0308, 0.9323, 0.1516], ["O", "2i", 0.0543, 0.3113, 0.1167], ["O", "2i", 0.153, 0.2222, 0.4419], ["O", "2i", 0.1684, 0.5978, 0.4031], ["O", "2i", 0.2059, 0.5322, 0.6834], ["O", "2i", 0.2416, 0.8473, 0.6893], ["O", "2i", 0.2996, 0.1491, 0.9454], ["O", "2i", 0.3298, 0.7923, 0.9303], ["O", "2i", 0.3756, 0.9963, 0.2284], ["O", "2i", 0.4086, 0.4332, 0.2249], ["O", "2i", 0.4952, 0.2972, 0.5115]], "relaxed_in": "r²SCAN+rVV10", "starting_structure": "a calculated one from the Materials Project"}, "ground_state": {"method": "r²SCAN+rVV10", "program": "dft", "energy_above_hull_meV_per_atom": 0, "magnetic_order": "none"}, "notes_on_the_results": {"notes": ["The field's k-mesh was a little too coarse. So HSE06's response is corrected by two thirds of the change that r²SCAN shows from that mesh to a converged one, since HSE06's electronic permittivity changed by about that share in our tests. Uncorrected, the mean electronic permittivity is 3.75.", "Light that passes straight through the layers has indices of 2.017 and 2.067, which differ by 0.050."]}, "run_times": {"this_property": ["HSE06 single point (32 atoms, 8 k-points): 33 s on 16 vCPUs (AMD EPYC).", "HSE06 DFPT permittivity and Born charges with their ground state (32 atoms, 8 k-points): 27 min on 16 vCPUs (AMD EPYC).", "r²SCAN DFPT permittivity and Born charges with their ground state (32 atoms, 8 k-points): 1.9 min on 16 vCPUs (AMD EPYC).", "r²SCAN DFPT permittivity and Born charges with their ground state (32 atoms, 24 k-points, further k-points of its own for the field's response): 39 s on 16 vCPUs (AMD EPYC).", "Together these used 8.0 vCPU-hours."]}}